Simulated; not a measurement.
{"formula": "SbO2F", "space_group": "Cc", "property": "point defect", "of": {"defect": "interstitial H"}, "method": {"name": "HSE06 supercell at one k-point, with the atoms held where r²SCAN left them after a search in PBEsol, and corrected for its size", "program": "VASP 6.6.1, with our DFT code for the band gap and the permittivities, and pydefect 0.10.1 for the correction"}, "notes": ["Charges from +1 to −1 were calculated, in a supercell of 64 atoms whose images lie 10.1 Å apart. There, at one mean-value k-point, away from Γ, VASP relaxed ten defect structures with PBEsol, and then, with r²SCAN, the best at each charge that the defect held. A relaxation stops, often at its first step in the second functional, once it is predicted to gain under 4 meV more in the first or 8 meV in the second, and that gain is counted. One that runs out of steps may have up to 50 meV left. The size correction (after Kumagai and Oba) uses a static permittivity of 8.8 to 14.1 by axis.", "Only its likeliest places were calculated, so a lower one may have been missed. Only the nearest neighbours are listed, so longer bonds may be left out.", "The remaining notes are on the crystal's structure and ground state.", "The gap in r²SCAN is typically 20 to 30% too narrow, by our tests."], "caution": "Some of these results are doubtful; see the notes after them.", "values": {"host_band_gap_eV": 3.23, "stable_charges": [1, 0], "further_charges_may_be_stable": true, "transition_levels": [{"charges": "+1/0", "above_valence_band_eV": 3.18, "below_conduction_band_eV": 0.05, "kind": "shallow donor"}]}, "structure": {"cell": {"a": 8.618, "b": 5.17, "c": 5.468, "beta": 124.58}, "sites": [["Sb", "4a", 0, 0.2185, 0], ["O", "4a", 0.0665, 0.0781, 0.7489], ["O", "4a", 0.2403, 0.3804, 0.2622], ["F", "4a", 0.4315, 0.0559, 0.7495]], "relaxed_in": "r²SCAN", "starting_structure": "a calculated one from the Materials Project"}, "ground_state": {"method": "r²SCAN", "program": "our DFT code", "energy_above_hull_meV_per_atom": 24, "magnetic_order": "none"}, "notes_on_the_results": {"notes": ["VASP then ran HSE06 on two of the defect's structures and on the perfect cell, with the atoms held. Those are the states that were stable in r²SCAN or might become so, and the hybrid hasn't tested any other charge. The valence-band top is the perfect cell's highest level, moved by r²SCAN's step from its k-point to the true top, and the gap of 3.2 eV is HSE06's by our DFT code. These values leave out spin–orbit coupling, which hardly changes the ground state's gap.", "As the Fermi level rises through the gap, the defect's charge goes from +1 to 0. (+1/0) is shallow: no deeper state of its electron was found, and a hydrogen-like model with a calculated band mass of 0.48 free-electron masses binds it by roughly 0.05 eV. No negative state was found to be stable in the gap (but no starting structure put a second electron into the first one's distortion).", "Counting from the valence-band top, the study from r²SCAN's energies, in the same gap, has (+1/0) at 3.15 eV. That study's energy at a charge of 0 isn't plain r²SCAN's, whose self-interaction tends to spread a carrier. The trapped electron's energy is taken from its orbital, as calculated in the same structure without that carrier. Not all of that study's levels are settled.", "At a charge of +1, it has 1 O at 1.00 Å.", "A shallow level's depth isn't the hybrid's own, since the model takes its mass and permittivity from the study in r²SCAN. HSE06 often makes so wide a gap too narrow, by a few tenths of an eV or, in the widest, by over 2 eV, so levels may lie further from one edge or both than is given, and one just inside the true gap may be missed.", "The remaining notes are on the crystal's structure and ground state.", "The crystal lies 24 meV per atom above another structure of this formula, one from our own calculations in space group P2_1/c, whose strongest bonds, judged by their lengths, form layers."], "on_the_method": {"known_error": "This sort of defect wasn't checked systematically, but donors' levels deeper than 0.1 eV were 0.3 eV from measured ones on average, and anion vacancies' 0.5 eV."}}, "run_times": {"this_property": ["Our DFT code, r²SCAN single point (8 atoms, 100 k-points): 8 s on 4 vCPUs (Intel Xeon 6975P-C).", "Our DFT code, HSE06 single point with band energies (8 atoms, 100 k-points, bands at 2 k-points): 24 s on 16 vCPUs (Intel Xeon).", "Our DFT code, r²SCAN single point with band energies (8 atoms, 196 k-points, bands at 4 k-points): 11 s on 4 vCPUs (Intel Xeon).", "Our DFT code, r²SCAN DFPT Γ-point phonons, permittivity and Born charges with their ground state (8 atoms, 144 k-points, further k-points of its own for the field's response): 36 s on 16 vCPUs (Intel Xeon).", "pydefect, finite-size charge corrections, 15 runs: 1 to 3 s each on 4 vCPUs, summing to 35 s.", "Its runs, timed or not, include those on the perfect crystal, and the semilocal search for the defect's structures."]}}